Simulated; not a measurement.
{"formula": "Fe2CrSe4", "space_group": "Cm", "property": "orbital make-up of the electronic states", "method": {"name": "r²SCAN, with Löwdin's projections of the states", "program": "our DFT code", "known_error": "In our tests on 61 crystals, our DFT code and VASP agreed within 0.05 eV on a centre and 1 point on a share nine times in ten, but another choice of orbitals often changes a share by 10 to 60% of itself, and typically moves a centre by 0.1 eV, or by 0.3 for an early metal's d and 0.7 for a metal's p."}, "notes": ["Our DFT code projects the states on free atoms' orbitals, made orthogonal by Löwdin's method, and our own script averages over energy, so counts and shares are approximate.", "A shell's centre is the mean energy of the middle 80% of its filled states, over all its element's atoms, and its marks are the means around their 10% and 90% points. Its count includes its share of the bonds, so a formally empty shell has one too.", "Energies are from the valence-band top, and states are counted down to −12 eV, or −17 for Cr 3d and Se 4p. A shell may have gaps between its marks, so its centre is a mean and needn't be a level. Weight in a distant band can pull a mark far out, and the centre too.", "The shares of the highest filled and the lowest empty state are means over any states that are degenerate with them. Those within 0.3 eV can differ, since a flatter band nearby can outweigh that state.", "The rest of the states lies in shells that aren't named, such as most elements' outer s, or in no orbital, as between the atoms. Most metals' empty p shells aren't projected on, so their neighbours' counts and shares take in part of that weight.", "These states are calculated without spin–orbit coupling, which would split Se 4p.", "The remaining notes are on the crystal's structure and ground state.", "r²SCAN's large moments can open a gap in a chalcogenide or pnictide of Fe, Co or Ni that is really a metal, as FeSe is, though a real gap may also be over twice as wide.", "r²SCAN can choose the wrong magnetic order, or give one to a crystal that really has none."], "caution": "The crystal's structure or ground state is in some doubt; see the notes after the results.", "values": {"filled_shells": {"Fe 3d": {"electrons_per_atom": 6.3, "centre_eV": -3.84, "lower_mark_eV": -5.4, "upper_mark_eV": -1.0}, "Cr 3d": {"electrons_per_atom": 4.8, "centre_eV": -2.44, "lower_mark_eV": -5.2, "upper_mark_eV": -1.1}, "Se 4p": {"electrons_per_atom": 4.7, "centre_eV": -3.31, "lower_mark_eV": -5.7, "upper_mark_eV": -0.9}}, "shares_within_0.3_eV_of_the_valence_band_top_percent": {"Se 4p": 52, "Fe 3d": 38, "Cr 3d": 7, "the rest": 3}, "shares_within_0.3_eV_of_the_conduction_band_bottom_percent": {"Fe 3d": 71, "Se 4p": 13, "Cr 3d": 11, "the rest": 5}, "shares_of_the_highest_filled_state_percent": {"Se 4p": 54, "Fe 3d": 41, "Cr 3d": 2, "the rest": 3}, "shares_of_the_lowest_empty_state_percent": {"Fe 3d": 67, "Se 4p": 13, "Cr 3d": 12, "the rest": 8}}, "structure": {"cell": {"a": 13.187, "b": 3.662, "c": 6.468, "beta": 119.66}, "sites": [["Fe", "2a", 0, 0, 0], ["Fe", "2a", 0.2338, 0, 0.2883], ["Cr", "2a", 0.5001, 0, 0.5685], ["Se", "2a", 0.1309, 0, 0.831], ["Se", "2a", 0.3668, 0, 0.7393], ["Se", "2a", 0.6061, 0, 0.3257], ["Se", "2a", 0.8739, 0, 0.2659]], "relaxed_in": "r²SCAN", "starting_structure": "a calculated one from the Materials Project"}, "ground_state": {"method": "r²SCAN", "program": "our DFT code", "energy_above_hull_meV_per_atom": 71, "magnetic_order": "antiferromagnetic"}, "notes_on_the_results": {"notes": ["The remaining notes are on the crystal's structure and ground state.", "Only estimates put some other structures of this formula higher, so one may still be lower. They rest partly on a stored DFT result in our DFT code's r²SCAN, and partly on a structure that a learned potential relaxed, and DFT didn't."]}, "run_times": {"this_property": ["Our DFT code, r²SCAN single point with density of states (14 atoms, 120 k-points, 675-point k-mesh for the density of states, spin-polarised): 4.5 min on 16 vCPUs (Intel Xeon)."]}}